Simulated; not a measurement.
{"formula": "ScNi2Sn", "space_group": "Fm-3m", "property": "surface energy and work function", "of": {"face": "(1 1 0)", "termination": "ScNi2Sn, with ScNi2Sn at 2.20 Å beneath it as cut"}, "method": {"name": "r²SCAN on a slab", "program": "dft", "known_error": "In our r²SCAN tests, work functions were 0.2 eV too low on average and up to 0.7 (37 faces of 16 crystals), and five elements' mean surface energies within 21% of measurement; compounds' are untested."}, "notes": ["The slab has no spin, so any moment that Ni would take up at the face is left out.", "The surface stress is rough: in our test on one face of a metal, it went from 0.8 to 1.9 N/m with the mesh and the thickness.", "The cut breaks 14.7 Ni–Ni (3.10 Å), 14.7 Ni–Sn (2.69 Å), 14.7 Sc–Ni (2.69 Å) and 14.7 Sc–Sn (3.10 Å) bonds per nm², for the two new faces together.", "The slab is bare and stoichiometric. A learned potential (PET-OMat) chose its cut and starting positions, from which r²SCAN relaxed it. A reconstruction may have been missed, and no other thickness was tried.", "The values leave out spin–orbit coupling."], "structure": {"cell": {"a": 6.21}, "sites": [["Sc", "4a", 0, 0, 0], ["Ni", "8c", 0.25, 0.25, 0.25], ["Sn", "4b", 0.5, 0.5, 0.5]], "relaxed_in": "r²SCAN", "starting_structure": "a measured one from the Crystallography Open Database", "slab": {"atoms": 28, "thickness_A": 15.4, "surface_cell": {"a": 4.39, "b": 6.21, "gamma": 90.0}}}, "values": {"surface_energy_J_per_m2": 1.37, "work_function_eV": 3.91, "tensile_surface_stress_averaged_over_directions_N_per_m": 2.4, "outer_atoms_move_out_from_slab_middle_A": {"Sc": 0.09, "Ni": -0.18, "Sn": 0.08}}, "ground_state": {"method": "r²SCAN", "program": "dft", "energy_above_hull_meV_per_atom": 5, "magnetic_order": "none"}, "run_times": {"this_property": ["The learned potential PET-OMat, first guess at the structure, which DFT may not use (4 atoms): 7 s on 4 vCPUs (AMD EPYC).", "The learned potential PET-OMat, screening and relaxations of candidate slabs, 3 runs (at most 112 atoms): from 20 s (1 face) to 63 s (8 faces) on 16 vCPUs (Intel Xeon), summing to 1.8 min.", "r²SCAN relaxation in a fixed cell, 5 runs (cell with vacuum): from 16 s (20 atoms, 81 k-points, 3 steps) to 94 s (32 atoms, 45 k-points, 10 steps) on 16 vCPUs (AMD EPYC), summing to 3.5 min.", "r²SCAN single point, 6 runs: from 23 s (20 atoms, 169 k-points, cell with vacuum) to 67 s (40 atoms, 91 k-points, cell with vacuum) on 16 vCPUs (AMD EPYC), summing to 4.1 min.", "r²SCAN single point, 4 runs: from 34 s (4 atoms, 3,211 k-points) to 63 s (4 atoms, 3,510 k-points) on 4 vCPUs (AMD EPYC), summing to 3.3 min.", "Together these used 2.7 vCPU-hours.", "These runs were for 5 cuts of its faces together."]}}